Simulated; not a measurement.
{"formula": "Ba8Ag2As", "space_group": "Cm", "property": "magnetic moments under pressure", "method": {"name": "r²SCAN, from cells of slightly less and more volume with the shape and atoms relaxed, at 0 K", "program": "dft", "known_error": "In our tests of r²SCAN on three strongly magnetic metals, the net moment's fall with pressure was within 12% of the measured one in two of them, but three times too small in YFe₂, and in 29 crystals whose d ln m/d ln V was 1 or more, another meta-GGA found no magnetic order in half, and typically differed by a factor of two in the rest."}, "notes": ["The remaining notes are on the crystal's structure and ground state.", "r²SCAN can give a metal moments that are too large, or that the real one lacks, and can choose the wrong order."], "caution": "Some of these results are doubtful; see the notes after them.", "values": {"log_moment_slope_with_log_volume": 0.47, "hydrostatic_bulk_modulus_GPa": 9.5}, "structure": {"cell": {"a": 10.121, "b": 14.399, "c": 7.837, "beta": 108.15}, "sites": [["Ba", "2a", 0, 0, 0], ["Ba", "2a", 0.2888, 0, 0.604], ["Ba", "4b", 0.1386, 0.3105, 0.7856], ["Ba", "4b", 0.3425, 0.3679, 0.4233], ["Ba", "4b", 0.4323, 0.1354, 0.1966], ["Ag", "4b", 0.1425, 0.1783, 0.3179], ["As", "2a", 0.6153, 0, 0.5408]], "relaxed_in": "r²SCAN", "starting_structure": "a calculated one from the Alexandria database"}, "ground_state": {"method": "r²SCAN", "program": "dft", "energy_above_hull_meV_per_atom": 69, "magnetic_order": "ferromagnetic", "kind_of_order_is_decided_in_this_method": false}, "notes_on_the_results": {"notes": ["With 2% less and more volume (steps of 0.02 in ln V), and the shape and atoms relaxed, in the same magnetic order, the pressure changes by +0.19 and −0.19 GPa, which is a bulk modulus of 9.5 GPa. Each 1% of volume changes a by 0.45%, b by 0.02% and c by 0.37%, and the angles too.", "The integral of the spin density's size, which is 0.35 μB per atom, changes by −1.20% when squeezed and by +0.66% when stretched, so d ln m/d ln V is 0.47. The net moment changes by +0.094 and −0.087 μB per formula unit.", "Its elastic constants didn't settle whether the structure is mechanically stable, and these results are for it with its symmetry kept.", "The remaining notes are on the crystal's structure and ground state.", "The magnetic order is undecided, since no order with opposed spins was tried."]}, "run_times": {"this_property": ["r²SCAN relaxation in a fixed cell, 9 runs (11 atoms, 160 k-points, spin-polarised): from 5.0 min (3 steps) to 13 min (4 steps) on 16 vCPUs (Intel Xeon), summing to 63 min."]}}